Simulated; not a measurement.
{"formula": "EuS", "space_group": "Fm-3m", "property": "sound speeds, the Debye temperature, and rough estimates of the thermal conductivity", "method": {"name": "Christoffel's equation for sound, starting from the crystal as relaxed in r²SCAN+D4", "program": "dft", "run_in": "r²SCAN+D4", "by_quantity": ["Debye temperature, longitudinal speed of sound, transverse speed of sound: r²SCAN+D4, from the elastic constants"], "in_general": "The elastic constants, from strained cells in the ground state's own method, give the speeds and the Debye temperature. Cahill's model gives the conductivity of a glass, and Slack's formula a rough one for the crystal, with no scattering calculated and the anharmonicity guessed from Poisson's ratio. In our test on 51 measured crystals, with r²SCAN's elastic constants, Slack's was typically off by a factor of 2.6, either way. The ground state's own program gives the stresses. Our own scripts fit the elastic constants to them, and apply the published formulas.", "caveats": ["The ground state's runs didn't search the filling of the open d or f shell, so a state of lower energy, perhaps with a gap, may have been missed."]}, "values": {"longitudinal_sound_speed_of_a_polycrystal_in_km/s": 4.28, "shear_sound_speed_of_a_polycrystal_in_km/s": 2.62, "Debye_mean_of_the_sound_speeds_in_km/s": 2.85, "highest_sound_speed_in_any_direction_in_km/s": 4.91, "lowest_sound_speed_in_any_direction_in_km/s": 2.22, "acoustic_impedance_of_a_polycrystal_in_MRayl": 26.1, "Debye_temperature_from_the_elastic_constants_in_K": 290, "least_lattice_thermal_conductivity_at_300_K_by_Cahill's_model_in_W/(m_K)": 0.59, "lattice_thermal_conductivity_at_300_K_by_Slack's_formula_in_W/(m_K)": null}, "structure": {"cell": {"a": 5.85}, "sites": [["Eu", "4a", 0, 0, 0], ["S", "4b", 0.5, 0.5, 0.5]], "relaxed_in": "r²SCAN+D4", "starting_structure": "a measured one from the Crystallography Open Database"}, "notes_on_the_results": {"notes": ["Sound, from the elastic constants by the DFT code's r²SCAN+D4: in a polycrystal 4.28 km/s lengthwise and 2.62 in shear, from a bulk modulus of 55.7 GPa, a shear modulus of 42.1 GPa and a density of 6.11 g/cm³. Its acoustic impedance is 26.1 MRayl.", "The three waves' speeds in km/s are 4.91, 2.22 and 2.22 along a. Over all directions they range from 2.22 to 4.91.", "Debye temperature: 290 K, from a mean speed of 2.85 km/s, which is over the single crystal's directions and weights the slowest waves most.", "Cahill's model gives 0.59 W/(m K) at 300 K for the conductivity that its lattice would have as a glass, which is roughly the least that it could have.", "In r²SCAN+D4 it is a metal, whose electrons carry and scatter heat, so Slack's estimate is left out.", "A scan of these strained cells with the program dftd4 found no sharp step in D4."]}, "run_times": {"this_calculation": ["r²SCAN+D4 relaxation in a fixed cell for the elastic constants, 3 runs (2 atoms, 20×20×20 k-mesh, spin-polarised, 1 step): 22 to 92 s each on 16 vCPUs (Intel Xeon), summing to 2.4 min.", "dftd4, D4 dispersion coefficients under strain (2 atoms): 1 s on 4 vCPUs (AMD EPYC).", "Together these used 39 vCPU-minutes."]}}